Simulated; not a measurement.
{"formula": "V2Pd6Cu", "space_group": "Fmmm", "property": "plasma frequency and Fermi velocity", "method": {"name": "r²SCAN", "program": "The DFT code and BoltzTraP2 26.3.1", "known_error": "In our tests on 28 metals, its plasma frequencies missed the measured ones by 13% in the median and were mostly too high, most of all in the magnets Fe and FeSn, at 1.7 and 2.6 times the measured."}, "notes": ["BoltzTraP2 interpolated the bands from 2500 irreducible k-points. The sums over the Fermi surface are at 300 K, without spin–orbit coupling. The plasma frequency is Drude's, unscreened. All electrons are taken to have one mean free path λ, which isn't calculated. Correlations that make electrons heavier are left out.", "These are the figures of the magnetic order that is given, and can change much with that order.", "The remaining notes are on the crystal's structure and ground state.", "r²SCAN can give a metal moments that are too large, or that the real one lacks, and can choose the wrong order."], "caution": "The crystal's structure or ground state is in some doubt; see the notes after the results.", "values": {"plasma_frequency_eV": 2.48, "rms_fermi_velocity_1e5_m_per_s": 2.34, "resistivity_times_mean_free_path_1e-16_ohm_m2": 21.0, "lowest_plasma_frequency_eV": 2.44, "highest_plasma_frequency_eV": 2.56, "resistivity_times_mean_free_path_along_best_axis_1e-16_ohm_m2": 19.1, "resistivity_times_mean_free_path_along_worst_axis_1e-16_ohm_m2": 23.3}, "structure": {"cell": {"a": 3.918, "b": 11.145, "c": 11.757}, "sites": [["V", "8i", 0, 0, 0.3362], ["Pd", "8h", 0, 0.3422, 0], ["Pd", "16m", 0, 0.1564, 0.167], ["Cu", "4a", 0, 0, 0]], "relaxed_in": "r²SCAN", "starting_structure": "a calculated one from the Alexandria database"}, "ground_state": {"method": "r²SCAN", "program": "dft", "energy_above_hull_meV_per_atom": 13, "magnetic_order": "antiferromagnetic", "kind_of_order_is_decided_in_this_method": false}, "notes_on_the_results": {"notes": ["The plasma frequency is 2.56 eV along a, 2.45 along b and 2.44 along c, with a root mean square of 2.48. On their own k-mesh, these sums have 0.61 states per eV and atom at the Fermi level.", "The resistivity times λ is 19.1 × 10⁻¹⁶ Ω m² along b, 21.0 along a and 23.3 along c, with a harmonic mean of 21.0.", "The remaining notes are on the crystal's structure and ground state.", "The magnetic order is undecided, since the lowest states are too close to rank with confidence."]}, "run_times": {"this_property": ["r²SCAN single point with band energies, 25 runs (18 atoms, 324 k-points, spin-polarised): from 56 s (bands at 160 k-points) to 1.9 min (bands at 278 k-points) on 16 vCPUs (AMD EPYC), summing to 33 min.", "BoltzTraP2, band interpolation and Boltzmann transport, 5 runs (18 atoms, 20 bands): from 5 s (60 irreducible k-points) to 44 s (2,500 irreducible k-points) on 4 vCPUs (AMD EPYC), summing to 70 s.", "Together these used 9.0 vCPU-hours."]}}